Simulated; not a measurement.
{"formula": "SrBi3", "space_group": "Pm-3m", "property": "surface energy and work function", "of": {"face": "(1 1 0)", "termination": "half a plane of SrBi, with 2 Bi at 1.77 Å beneath it as cut"}, "method": {"name": "r²SCAN+rVV10 on a slab", "program": "dft", "known_error": "In our r²SCAN tests, work functions were 0.2 eV too low on average and up to 0.7 (37 faces of 16 crystals), and five elements' mean surface energies within 21% of measurement; compounds' are untested."}, "notes": ["The surface stress is rough: in our test on one face of a metal, it went from 0.8 to 1.9 N/m with the mesh and the thickness.", "The cut leaves half of one plane on each side, and a face that ends in a whole plane can have very different values.", "The cut breaks 16.8 Bi–Bi (3.55 Å) and 16.8 Sr–Bi (3.55 Å) bonds per nm², for the two new faces together.", "The slab is bare and stoichiometric. A learned potential (PET-OMat) chose its cut and starting positions, from which r²SCAN+rVV10 relaxed it. A reconstruction may have been missed, and no other thickness was tried.", "The values leave out spin–orbit coupling."], "values": {"surface_energy_J_per_m2": 0.64, "work_function_eV": 3.32, "tensile_surface_stress_averaged_over_directions_N_per_m": 0.7, "outer_atoms_move_out_from_slab_middle_A": {"Sr": -0.21, "Bi": -0.3}}, "structure": {"cell": {"a": 5.019}, "sites": [["Sr", "1a", 0, 0, 0], ["Bi", "3c", 0, 0.5, 0.5]], "relaxed_in": "r²SCAN+rVV10", "starting_structure": "a calculated one from the Materials Project", "slab": {"atoms": 32, "thickness_A": 14.2, "surface_cell": {"a": 7.1, "b": 10.04, "gamma": 90.0}}}, "ground_state": {"method": "r²SCAN+rVV10", "program": "dft", "energy_above_hull_meV_per_atom": 35, "magnetic_order": "none"}, "notes_on_the_results": {"notes": ["Another cut of this face gives 0.62 J/m², as the mean of its two sides.", "Another cut of this face gives 0.61 J/m²."]}, "run_times": {"this_property": ["The learned potential PET-OMat, first guess at the structure, which DFT may not use (4 atoms): 12 s on 4 vCPUs (AMD EPYC).", "The learned potential PET-OMat, screening and relaxations of candidate slabs, 3 runs (at most 112 atoms): from 21 s (1 face) to 64 s (9 faces) on 16 vCPUs, summing to 2.2 min.", "r²SCAN+rVV10 relaxation in a fixed cell, 6 runs (cell with vacuum): from 14 s (20 atoms, 36 k-points, 4 steps) to 89 s (32 atoms, 24 k-points, 7 steps) on 16 vCPUs (AMD EPYC), summing to 4.1 min.", "r²SCAN+rVV10 single point, 8 runs: from 9 s (8 atoms, 832 k-points) to 79 s (32 atoms, 48 k-points, cell with vacuum) on 16 vCPUs (AMD EPYC), summing to 5.1 min.", "r²SCAN+rVV10 single point, 3 runs (4 atoms): from 16 s (1,573 k-points) to 37 s (1,672 k-points) on 4 vCPUs (AMD EPYC), summing to 88 s.", "Together these used 3.1 vCPU-hours.", "These runs were for 6 cuts of its faces together."]}}